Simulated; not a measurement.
{"formula": "Ti5RhGa6", "space_group": "Immm", "property": "relaxed structure and formation energy", "method": {"name": "r²SCAN", "program": "dft", "known_error": "On alloys and other crystals with few anions or none in our tests, it missed measured formation enthalpies by 0.05 eV per atom and volumes by 1.5% on average. Its competing phases and elements may have used any of our builds. Put on one zero, their energies agreed within 0.13 meV per atom in nine of ten, but about one magnetic run in fifty ended in another state."}, "notes": ["A learned potential took the relaxation's first steps, and DFT finished it. No distortion of lower symmetry was looked for, except any that an order of spins or orbitals brings, so the crystal may be unstable against one.", "The hull is built from a list of measured and predicted phases of these elements, in the same method. Most of those were relaxed by a learned potential and then loosely by DFT, which in a few left the potential's cell as it was.", "In our tests the cohesive energies of 22 transition metals missed by 0.4 eV per atom on average, and a compound carries its elements' errors in proportion.", "The states at the Fermi level are averaged over about 0.1 eV.", "A label such as Ti1 counts that element's sites, in the structure's order.", "The formation energy is relative to ω-Ti (lower in r²SCAN than its usual form), fcc Rh and α-Ga.", "Our list of phases has no other structure of this formula, so none was compared."], "structure": {"cell": {"a": 3.951, "b": 7.684, "c": 12.027}, "sites": [["Ti", "2a", 0, 0, 0], ["Ti", "4i", 0, 0, 0.3323], ["Ti", "4j", 0.5, 0, 0.1613], ["Rh", "2d", 0.5, 0, 0.5], ["Ga", "4h", 0, 0.2414, 0.5], ["Ga", "8l", 0, 0.2546, 0.1665]], "relaxed_in": "r²SCAN", "before_relaxation": {"source": "a calculated one from the Alexandria database", "space_group": "Immm", "cell": {"a": 3.995, "b": 7.66, "c": 12.172}, "sites": [["Ti", "2a", 0, 0, 0], ["Ti", "4i", 0, 0, 0.3303], ["Ti", "4j", 0.5, 0, 0.1606], ["Rh", "2d", 0.5, 0, 0.5], ["Ga", "4h", 0, 0.2402, 0.5], ["Ga", "8l", 0, 0.2559, 0.1663]]}}, "values": {"formation_energy_eV_per_atom": -0.498, "energy_above_hull_meV_per_atom": 94, "cohesive_energy_eV_per_atom": 4.32, "band_gap_eV": 0.0, "states_at_fermi_level_per_eV_per_atom": 0.67, "unenhanced_sommerfeld_coefficient_mJ_per_K2_per_mol_of_atoms": 1.58, "density_g_per_cm3": 6.92, "volume_Å3_per_atom": 15.21, "magnetic_order": "none", "dimensions_of_bonding": 3, "is_polar": false, "nearest_neighbours_Å": {"Rh–Ga": 2.71, "Ti–Ga": 2.73, "Ti–Ti": 2.77}, "neighbours": {"Ti1": "4 Ti at 2.77 Å and 8 Ga at 2.80 Å [cuboctahedron]", "Ti2": "8 Ga (4 at 2.73, 2 at 2.74 and 2 at 2.79 Å), 2 Rh at 2.82 Å and 2 Ti at 2.85 Å [cuboctahedron]", "Ti3": "4 Ti (2 at 2.77 and 2 at 2.85 Å) and 8 Ga (6 at 2.78 and 2 at 2.80 Å) [cuboctahedron]", "Rh": "8 Ga (4 at 2.71 and 4 at 2.75 Å) and 4 Ti at 2.82 Å [cuboctahedron]", "Ga1": "2 Rh at 2.71 Å, 6 Ti (2 at 2.74, 2 at 2.78 and 2 at 2.80 Å) and 4 Ga at 2.81 Å [cuboctahedron]", "Ga2": "7 Ti at 2.73 to 2.80 Å, 1 Rh at 2.75 Å and 4 Ga (2 at 2.81 and 2 at 2.82 Å) [cuboctahedron]"}, "shortest_distances_of_other_pairs_Å": {"Rh–Rh": 3.95}, "lowest_mixture_of_other_formulas": [{"formula": "TiGa", "space_group": "P4/mmm", "share_of_atoms": 0.643, "formation_energy_eV_per_atom": -0.527, "structure_is_from": "the Materials Project"}, {"formula": "Ti8Rh7Ga15", "space_group": "Imm2", "share_of_atoms": 0.357, "formation_energy_eV_per_atom": -0.71, "structure_is_by_analogy": true}], "energy_above_that_mixture_meV_per_atom": 94}, "notes_on_the_results": {"notes": ["No lower state came from starting with parallel or opposed spins. The first, coarse run had moments, which died in the relaxation."]}, "run_times": {"relaxation_and_ground_state": ["The learned potential PET-MAD, first guess at the structure, which DFT may not use (12 atoms): 16 s on 4 vCPUs (Intel Xeon).", "r²SCAN single point, 7 runs (12 atoms): from 13 s (189 k-points, light settings) to 44 s (189 k-points, spin-polarised, light settings) on 4 vCPUs (Intel Xeon), summing to 3.1 min.", "r²SCAN single point, 5 runs: from 19 s (12 atoms, 540 k-points) to 63 s (24 atoms, 144 k-points, spin-polarised, light settings) on 16 vCPUs (Intel Xeon), summing to 2.8 min.", "r²SCAN relaxation, 2 runs (12 atoms, 225 k-points, spin-polarised): 21 s (5 steps) and 27 s (6 steps) on 16 vCPUs (Intel Xeon).", "r²SCAN single point with band energies (12 atoms, 288 k-points, bands at 192 k-points): 19 s on 16 vCPUs (Intel Xeon).", "Together these used 76 vCPU-minutes."]}}